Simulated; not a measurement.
{"formula": "Zr3Al2", "space_group": "P4_2/mnm", "property": "surface energy and work function", "of": {"face": "(0 0 1)", "terminations": ["Al, with Zr at 0.24 Å beneath it as cut", "2 Zr, with Al at 1.50 Å beneath it as cut"]}, "method": {"name": "r²SCAN on a slab", "program": "dft", "known_error": "In our r²SCAN tests, work functions were 0.2 eV too low on average and up to 0.7 (37 faces of 16 crystals), and five elements' mean surface energies within 21% of measurement; compounds' are untested."}, "notes": ["The surface stress is rough: in our test on one face of a metal, it went from 0.8 to 1.9 N/m with the mesh and the thickness.", "The cut breaks 23.9 Zr–Zr (3.27 to 3.51 Å), 20.5 Zr–Al (2.80 to 2.93 Å) and 3.4 Al–Al (3.00 Å) bonds per nm², for the two new faces together.", "The slab's two sides differ, so its energy and stress are their means, and any pair of numbers is in the order of the terminations.", "The slab is bare and stoichiometric. A learned potential (PET-OMat) chose its cut and starting positions, from which r²SCAN relaxed it, with its middle held. A reconstruction may have been missed, and no other thickness was tried."], "caution": "The crystal's structure or ground state is in some doubt; see the notes after the results.", "structure": {"cell": {"a": 7.66, "c": 6.977}, "sites": [["Zr", "4d", 0, 0.5, 0.25], ["Zr", "4f", 0.1582, 0.1582, 0], ["Zr", "4g", 0.3025, 0.6975, 0], ["Al", "8j", 0.3792, 0.3792, 0.2151]], "relaxed_in": "r²SCAN", "starting_structure": "a calculated one from the Materials Project", "slab": {"atoms": 40, "thickness_A": 14.0, "surface_cell": {"a": 7.66, "b": 7.66, "gamma": 90.0}}}, "values": {"mean_surface_energy_J_per_m2": 1.92, "work_function_eV": [3.7, 3.21], "mean_tensile_surface_stress_averaged_over_directions_N_per_m": 1.7, "outer_atoms_move_out_from_slab_middle_A": [{"Al": -0.09}, {"Zr": -0.11}]}, "ground_state": {"method": "r²SCAN", "program": "dft", "energy_above_hull_meV_per_atom": 37, "magnetic_order": "none"}, "notes_on_the_results": {"notes": ["The remaining notes are on the crystal's structure and ground state.", "Learned potentials relaxed some other structures of this formula and put them higher, and DFT didn't calculate them, so one may still be lower."]}, "run_times": {"this_property": ["The learned potential PET-OMat, first guess at the structure, which DFT may not use (20 atoms): 8 s on 4 vCPUs (Intel Xeon).", "The learned potential PET-OMat, screening and relaxations of candidate slabs, 3 runs (at most 112 atoms): from 69 s (1 face) to 3.0 min (14 faces) on 16 vCPUs (Intel Xeon), summing to 5.4 min.", "r²SCAN relaxation in a fixed cell, 5 runs (cell with vacuum): from 49 s (40 atoms, 25 k-points, 6 steps) to 2.3 min (80 atoms, 18 k-points, 6 steps) on 16 vCPUs (AMD EPYC), summing to 7.0 min.", "r²SCAN single point, 9 runs: from 21 s (20 atoms, 640 k-points) to 1.9 min (80 atoms, 32 k-points, cell with vacuum) on 16 vCPUs (AMD EPYC), summing to 9.0 min.", "Together these used 5.7 vCPU-hours.", "These runs were for 5 cuts of its faces together."]}}